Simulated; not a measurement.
{"material": "amorphous SiO₂/largely crystalline HfO₂ with an oxide layer of 50% Ag and 50% Tl", "family": "dipole layers between amorphous silica and largely crystalline hafnia", "design": {"dopant": "Ag", "codopant": "Tl", "share": 50}, "added_cations_1e14_per_cm2": {"Ag": 3.63, "Tl": 3.63}, "method": "Learned potentials made this structure. NEP89 quenched the two films, and PET-MAD relaxed them, and then, with every mass set to 25 u, melted the middle of the stack at 5000 K, held it at 3200 K for 4.5 ps, cooled it to 1400 K in 9 ps and then to 100 K, and relaxed it. r²SCAN at 500 eV (PAW, Γ point, dipole correction) then relaxed it for up to 12 steps, towards 0.12 eV/Å. Atoms tagged 0 stayed where the potentials put them, and those tagged 2 moved as one body. The undoped stacks' and crystalline oxides' values were calculated beforehand in the DFT code, with the same PAW files. A threshold shift is the vacuum step of a blank, which is the same stack with a layer of HfO₂, less this stack's.", "check_against_measurements": "This method missed its check: for six elements, differences between mean shifts were 0.32 V off, where 0.25 was allowed and predicting no change gives 0.44. That supports a large change's direction, and not its size. The other quantities are unchecked. No measured shift was compared for Ag. No measured shift was compared for Tl.", "limits": "There is no silicon channel, gate metal or fixed charge, and the layer was put at the interface by hand. The potentials have no explicit long-range electrostatics. PET-MAD's energies favour large dipoles more than r²SCAN's do, so it probably exaggerates differences between layers. The slab's free faces can set its gap. The melt's height is fixed by an assumed volume for each oxide, which the added thickness mostly repeats.", "note": "This is one small glass. Its step scatters from glass to glass by 0.6 to 1.2 V, depending on the layer, so only the mean of many is a prediction. A state's shares are as the DFT code divides it among the atoms, and another division would give other shares.", "zero_of_the_shifts": "The blank only adds HfO₂ to HfO₂, which should shift nothing, yet its vacuum step lies 0.26 ± 0.05 V from that of the stack with no layer, for an unknown cause. So the zero of these shifts is unsure by about that much, and those from the blank were mostly more negative than the measured ones.", "threshold_shift_of_all_cells_V": {"mean": -0.949, "standard_error": 0.081, "cells": 123, "mean_from_the_stack_with_no_layer": -0.672}, "r2SCAN": {"vacuum_step_hafnia_less_silica_eV": -1.749, "slab_gap_eV": 2.051, "highest_filled_state_shares": {"O": 0.48, "Si": 0.01, "Hf": 0.03, "Tl": 0.3, "Ag": 0.19}, "lowest_empty_state_shares": {"O": 0.29, "Si": 0.01, "Hf": 0.03, "Tl": 0.15, "Ag": 0.52}, "threshold_shift_V": 0.483, "largest_force_left_eV_per_angstrom": 0.09, "dopants": {"Ag": {"effective_coordination_number": 2.87, "oxygen_bond_angstrom": 2.325, "share_of_its_oxygens_on_Si": 0.42, "share_of_its_oxygens_on_Hf": 0.83}, "Tl": {"effective_coordination_number": 3.03, "oxygen_bond_angstrom": 2.573, "share_of_its_oxygens_on_Si": 0.5, "share_of_its_oxygens_on_Hf": 0.5}}, "Si_O_Si_bridges": 46, "oxygens_on_one_Si": 5, "O_O_bonds": 0}, "structure_from_the_learned_potentials": {"cell_angstrom": [10.5, 10.5, 29.0], "elements": "O O Si O O O O O O Si Si O Si Si Si O O O Si O O O Si O O O Si Si O O Si O O O Si O Si O O Si O O O O O Si O Si O Si Si O O Si Si Si O O O O O Si O O O O Si Si O O O O Hf O O Hf Hf O O Hf O O O Hf O O O O O O O O O Hf O O O Hf Hf O O Hf O Hf O O Hf O Hf O Hf O O O Hf O Hf Hf O O O O O Hf Hf O Hf Hf Hf Hf O O O O O O Hf O O O O Hf O O O O O Tl Ag Tl Ag Tl O Ag Ag Tl", "tags": "011110111000001011111011111000010110111000100010011000110110111011010101211221211111222112112222112221111222212121111222221121121111112211222222111111111111", "positions_angstrom": [[4.499, 5.243, 8.164], [1.993, 2.403, 9.753], [5.457, 4.584, 12.228], [6.687, 8.281, 13.043], [2.13, 7.798, 11.109], [5.368, 9.921, 7.994], [6.41, 5.575, 13.074], [8.951, 0.456, 10.113], [10.275, 6.627, 10.645], [0.792, 3.009, 8.814], [7.914, 2.068, 6.54], [8.447, 5.785, 8.673], [2.76, 0.124, 5.8], [0.438, 2.083, 6.029], [8.818, 6.794, 9.903], [2.792, 8.955, 5.386], [1.405, 5.591, 12.36], [8.81, 8.341, 9.384], [0.893, 7.005, 11.751], [7.724, 6.6, 11.097], [9.002, 9.094, 11.927], [0.823, 3.657, 5.645], [3.595, 8.342, 10.758], [6.032, 1.141, 9.944], [6.785, 9.281, 10.633], [7.565, 2.434, 11.22], [2.608, 1.934, 11.195], [3.788, 9.513, 8.187], [1.086, 4.467, 8.095], [6.609, 2.054, 5.535], [2.963, 7.455, 6.217], [4.475, 7.145, 10.09], [4.731, 3.863, 5.91], [5.707, 3.05, 12.606], [4.381, 5.57, 9.725], [4.02, 1.155, 5.381], [2.64, 4.718, 11.852], [0.599, 7.779, 13.158], [4.443, 8.922, 12.004], [8.201, 5.135, 7.216], [9.337, 1.757, 5.787], [6.716, 5.608, 6.647], [1.739, 0.784, 11.991], [8.079, 3.522, 7.244], [2.84, 0.066, 7.419], [6.01, 0.874, 8.409], [5.515, 4.794, 10.611], [5.057, 2.26, 6.067], [9.622, 5.495, 6.446], [9.037, 1.963, 10.768], [5.928, 1.776, 11.461], [3.342, 8.028, 7.694], [1.396, 0.926, 5.339], [5.08, 5.308, 6.635], [0.533, 1.196, 13.047], [7.372, 6.816, 12.664], [7.493, 1.018, 7.73], [4.174, 1.71, 11.263], [3.969, 5.075, 12.726], [1.676, 6.366, 6.234], [2.95, 5.033, 10.293], [5.996, 9.403, 12.045], [9.905, 2.926, 9.724], [4.261, 6.503, 5.836], [3.42, 9.577, 9.748], [8.614, 6.748, 13.676], [0.707, 5.04, 6.583], [8.405, 9.484, 10.482], [0.707, 1.94, 7.611], [2.259, 3.213, 12.164], [5.08, 1.998, 7.68], [6.142, 0.454, 12.505], [9.134, 4.72, 22.122], [5.665, 10.483, 19.946], [9.408, 7.367, 18.979], [3.883, 2.133, 23.227], [7.383, 2.134, 23.229], [1.828, 1.922, 19.03], [5.632, 6.082, 23.602], [9.477, 8.689, 13.805], [7.156, 7.758, 17.868], [1.968, 7.34, 19.265], [9.131, 3.424, 16.312], [8.902, 8.883, 17.693], [0.379, 8.856, 21.846], [9.135, 3.278, 23.651], [3.882, 8.856, 21.843], [10.427, 10.422, 13.845], [5.568, 4.014, 16.09], [3.887, 6.134, 21.643], [4.18, 7.726, 17.779], [9.19, 8.563, 15.804], [7.377, 8.854, 21.844], [9.127, 9.968, 22.129], [7.381, 6.136, 21.643], [9.128, 0.834, 23.601], [2.209, 4.924, 20.041], [0.442, 6.14, 19.56], [5.63, 9.972, 22.132], [7.387, 3.606, 21.835], [2.132, 3.275, 23.645], [0.397, 0.573, 19.498], [4.232, 2.696, 18.772], [5.651, 3.993, 18.056], [9.04, 5.004, 20.012], [0.383, 6.136, 21.642], [5.635, 4.722, 22.12], [5.631, 0.837, 23.608], [0.379, 7.379, 23.232], [9.082, 10.069, 19.983], [3.881, 7.38, 23.232], [7.381, 10.281, 17.883], [9.127, 8.524, 23.656], [7.454, 5.124, 17.942], [8.981, 3.739, 18.235], [0.414, 4.632, 18.166], [7.369, 6.431, 19.482], [0.381, 2.132, 23.226], [2.13, 6.08, 23.598], [3.885, 3.604, 21.834], [2.131, 0.833, 23.599], [0.379, 0.885, 21.642], [5.613, 7.673, 19.903], [7.568, 0.944, 19.51], [7.377, 7.38, 23.233], [3.852, 5.14, 18.0], [2.355, 3.714, 18.271], [2.13, 9.967, 22.127], [5.595, 8.991, 18.356], [3.839, 6.538, 19.466], [1.035, 2.09, 14.317], [0.182, 10.031, 17.774], [2.149, 10.135, 20.051], [5.702, 5.1, 19.892], [3.888, 0.885, 21.644], [2.13, 8.523, 23.654], [3.7, 0.888, 19.449], [2.353, 3.391, 16.376], [7.378, 0.886, 21.645], [0.383, 3.605, 21.831], [5.628, 8.527, 23.661], [2.134, 4.719, 22.12], [9.131, 6.082, 23.6], [5.633, 3.28, 23.647], [9.887, 1.929, 12.17], [4.139, 10.393, 17.845], [7.08, 2.622, 18.552], [3.618, 1.881, 14.967], [8.417, 5.346, 15.372], [7.25, 2.301, 14.905], [1.721, 6.781, 14.872], [0.621, 4.232, 15.079], [9.434, 2.008, 19.214], [0.588, 0.852, 16.087], [2.191, 8.87, 17.465], [4.166, 5.752, 15.581]]}, "structure_after_r2SCAN": {"cell_angstrom": [10.5, 10.5, 29.0], "elements": "O O Si O O O O O O Si Si O Si Si Si O O O Si O O O Si O O O Si Si O O Si O O O Si O Si O O Si O O O O O Si O Si O Si Si O O Si Si Si O O O O O Si O O O O Si Si O O O O Hf O O Hf Hf O O Hf O O O Hf O O O O O O O O O Hf O O O Hf Hf O O Hf O Hf O O Hf O Hf O Hf O O O Hf O Hf Hf O O O O O Hf Hf O Hf Hf Hf Hf O O O O O O Hf O O O O Hf O O O O O Tl Ag Tl Ag Tl O Ag Ag Tl", "tags": "011110111000001011111011111000010110111000100010011000110110111011010101211221211111222112112222112221111222212121111222221121121111112211222222111111111111", "positions_angstrom": [[4.499, 5.243, 8.164], [2.004, 2.428, 9.751], [5.522, 4.6, 12.202], [6.629, 8.249, 13.028], [2.173, 7.755, 11.034], [5.368, 9.921, 7.994], [6.514, 5.55, 13.05], [8.976, 0.462, 10.164], [10.301, 6.626, 10.616], [0.792, 3.009, 8.814], [7.914, 2.068, 6.54], [8.447, 5.785, 8.673], [2.76, 0.124, 5.8], [0.438, 2.083, 6.029], [8.837, 6.806, 9.889], [2.792, 8.955, 5.386], [1.432, 5.564, 12.306], [8.831, 8.361, 9.402], [0.942, 6.983, 11.699], [7.769, 6.616, 11.102], [8.983, 9.086, 11.964], [0.823, 3.657, 5.645], [3.628, 8.345, 10.735], [6.083, 1.153, 9.938], [6.79, 9.282, 10.636], [7.582, 2.441, 11.253], [2.653, 1.945, 11.169], [3.788, 9.513, 8.187], [1.086, 4.467, 8.095], [6.609, 2.054, 5.535], [2.963, 7.455, 6.217], [4.543, 7.168, 10.078], [4.731, 3.863, 5.91], [5.692, 3.056, 12.586], [4.433, 5.59, 9.717], [4.02, 1.155, 5.381], [2.711, 4.738, 11.833], [0.71, 7.788, 13.103], [4.426, 8.947, 12.001], [8.201, 5.135, 7.216], [9.337, 1.757, 5.787], [6.716, 5.608, 6.647], [1.766, 0.825, 11.974], [8.079, 3.522, 7.244], [2.84, 0.066, 7.419], [6.01, 0.874, 8.409], [5.578, 4.811, 10.587], [5.057, 2.26, 6.067], [9.622, 5.495, 6.446], [9.055, 1.984, 10.782], [5.948, 1.77, 11.459], [3.342, 8.028, 7.694], [1.396, 0.926, 5.339], [5.08, 5.308, 6.635], [0.584, 1.281, 13.03], [7.422, 6.849, 12.665], [7.493, 1.018, 7.73], [4.21, 1.681, 11.218], [4.041, 5.142, 12.687], [1.676, 6.366, 6.234], [3.007, 5.047, 10.278], [5.991, 9.401, 12.044], [9.904, 2.93, 9.713], [4.261, 6.503, 5.836], [3.426, 9.59, 9.744], [8.653, 6.834, 13.697], [0.707, 5.04, 6.583], [8.413, 9.49, 10.51], [0.707, 1.94, 7.611], [2.388, 3.226, 12.161], [5.08, 1.998, 7.68], [6.152, 0.45, 12.51], [9.508, 4.985, 22.019], [6.025, 10.726, 19.849], [9.752, 7.6, 18.947], [4.256, 2.398, 23.124], [7.756, 2.399, 23.126], [2.174, 2.133, 18.77], [6.005, 6.347, 23.499], [9.636, 8.71, 13.79], [7.511, 7.991, 17.806], [2.307, 7.589, 19.183], [9.397, 3.469, 16.27], [9.258, 9.096, 17.658], [0.752, 9.122, 21.743], [9.509, 3.543, 23.548], [4.256, 9.121, 21.74], [10.486, 10.495, 13.808], [5.988, 4.314, 16.008], [4.26, 6.399, 21.54], [4.516, 7.993, 17.703], [9.547, 8.656, 15.804], [7.75, 9.12, 21.741], [9.501, 10.234, 22.026], [7.754, 6.401, 21.54], [9.502, 1.099, 23.498], [2.56, 5.152, 19.922], [0.801, 6.358, 19.458], [6.004, 10.237, 22.029], [7.76, 3.871, 21.732], [2.505, 3.54, 23.542], [0.772, 0.824, 19.39], [4.562, 2.96, 18.657], [6.005, 4.238, 17.991], [9.413, 5.239, 19.927], [0.756, 6.401, 21.539], [6.009, 4.987, 22.017], [6.005, 1.102, 23.505], [0.753, 7.644, 23.129], [9.454, 10.306, 19.881], [4.254, 7.645, 23.129], [7.758, 10.521, 17.788], [9.5, 8.789, 23.553], [7.828, 5.361, 17.858], [9.335, 3.94, 18.141], [0.753, 4.866, 18.04], [7.742, 6.668, 19.397], [0.754, 2.398, 23.123], [2.504, 6.345, 23.495], [4.258, 3.869, 21.73], [2.504, 1.098, 23.496], [0.752, 1.15, 21.539], [5.961, 7.915, 19.815], [7.935, 1.18, 19.412], [7.751, 7.645, 23.13], [4.226, 5.401, 17.912], [2.7, 3.97, 18.097], [2.504, 10.232, 22.024], [5.953, 9.233, 18.274], [4.178, 6.792, 19.369], [1.111, 2.206, 14.275], [0.55, 10.219, 17.707], [2.52, 10.412, 19.952], [6.077, 5.337, 19.805], [4.262, 1.15, 21.542], [2.504, 8.788, 23.552], [4.06, 1.148, 19.323], [2.764, 3.792, 16.186], [7.752, 1.151, 21.542], [0.756, 3.87, 21.728], [6.001, 8.792, 23.558], [2.508, 4.984, 22.017], [9.505, 6.347, 23.497], [6.007, 3.545, 23.544], [9.928, 2.018, 12.171], [4.514, 10.655, 17.74], [7.418, 2.864, 18.505], [3.676, 1.973, 14.8], [8.17, 5.443, 15.418], [7.5, 2.395, 14.842], [2.054, 7.077, 14.814], [0.69, 4.498, 14.986], [9.787, 2.24, 19.155], [0.771, 0.99, 16.009], [2.561, 9.091, 17.245], [4.383, 5.858, 15.468]]}, "run_times": ["melt and quench of 2 cells with the learned potential PET-MAD, 64 runs (156 atoms): 1,989 to 6,281 s each on 4 vCPUs (AMD EPYC, Intel Xeon).", "r²SCAN relaxation, 124 runs (156 atoms): 122 to 889 s each on 16 vCPUs (AMD EPYC, Intel Xeon).", "HSE06 single point, 4 runs (156 atoms): 450 to 810 s each on 16 vCPUs (AMD EPYC, Intel Xeon)."]}